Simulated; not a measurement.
{"series": "recombinative desorption, as the site changes (reaction: Cl* + H* → HCl(g); crystal: Si; face: (001)-2×1 with rebonded SB steps; cover of the other sites: none; site's atoms: Ge and Ge)", "what_changes": "the site", "about": "These values are gathered from the members' own records, and the series may have further members that aren't given here. A pair of members is compared in the methods that have both. The methods disagree on it if two put it in opposite orders, each by more than any stated margin, and it's otherwise too close to tell if one is within that margin. Signs are counted likewise. A percentage is null where the mean size is within the margin. Agreement between methods doesn't show that they're right.", "quantities": [{"quantity": "the largest rise on the whole way from the reactants to the products, any desorption included, in eV", "methods_and_checks": ["Plane-wave PAW DFT on slabs in the DFT code, with no zero-point terms. A learned potential proposed the structures, r²SCAN+rVV10 converged them, and any other method is a single point on those. This sort of step missed our check against measurements. Against 6 measured barriers to the desorption of H₂ from Si, Ge and diamond, and of HCl and HBr from Ge, with zero-point terms added and the lowest of our mechanisms for each, r²SCAN+rVV10 was off by 0.33 eV on average (15% of their mean size), and too high in 4. On the same structures the error was 0.34 eV (15%) in HSE06-D3(BJ), 0.43 eV (19%) in rev-vdW-DF2, 0.49 eV (21%) in RPBE. Of 8 differences over 0.3 eV between those cases, r²SCAN+rVV10 had the right sign in 8, and was off by 0.63 eV (39%) on average. Most of the references rest on desorption peaks with an assumed prefactor, and are uncertain by about 15%. The largest misses, on diamond, are each for one mechanism. RPBE has no dispersion term, so can put a state that dispersion binds, as it does a large adsorbed molecule, far too high. The methods' agreement is therefore also counted without it."], "members": [{"member": "at the two atoms of the upper terrace's last dimer (Ge–Cl and Ge–H)", "note": "Its own record lists a doubt.", "r²SCAN+rVV10": 1.94, "HSE06-D3(BJ)": 1.89, "rev-vdW-DF2": 1.6, "RPBE": 1.5}, {"member": "at two neighbouring rebonded atoms at a step's foot (Ge–Cl and Ge–H)", "note": "No saddle was found. Its own record lists a doubt.", "r²SCAN+rVV10": 2.13, "HSE06-D3(BJ)": 2.08, "rev-vdW-DF2": 1.79, "RPBE": 1.47}], "agreement": {"margin": 0.03, "all methods but RPBE": {"on_each_member's_sign": {"agree": 2, "disagree": 0}, "on_each_pair's_order": {"agree": 1, "disagree": 0}}, "all methods": {"on_each_member's_sign": {"agree": 2, "disagree": 0}, "on_each_pair's_order": {"agree": 0, "disagree": 0, "too_close_to_tell": 1}}, "HSE06-D3(BJ) against r²SCAN+rVV10": {"on_each_member's_sign": {"agree": 2, "disagree": 0}, "on_each_pair's_order": {"agree": 1, "disagree": 0}, "mean_difference": -0.05, "mean_absolute_difference_as_percent_of_the_mean_size": 2.5, "mean_absolute_difference_in_changes_between_members_as_percent_of_their_mean_size": 0.0}, "rev-vdW-DF2 against r²SCAN+rVV10": {"on_each_member's_sign": {"agree": 2, "disagree": 0}, "on_each_pair's_order": {"agree": 1, "disagree": 0}, "mean_difference": -0.34, "mean_absolute_difference_as_percent_of_the_mean_size": 16.7, "mean_absolute_difference_in_changes_between_members_as_percent_of_their_mean_size": 0.0}, "RPBE against r²SCAN+rVV10": {"on_each_member's_sign": {"agree": 2, "disagree": 0}, "on_each_pair's_order": {"agree": 0, "disagree": 0, "too_close_to_tell": 1}, "mean_difference": -0.55, "mean_absolute_difference_as_percent_of_the_mean_size": 27.0, "mean_absolute_difference_in_changes_between_members_as_percent_of_their_mean_size": 115.8}}}, {"quantity": "the reaction energy, in eV", "methods_and_checks": ["Plane-wave PAW DFT on slabs in the DFT code, with no zero-point terms. A learned potential proposed the structures, r²SCAN+rVV10 converged them, and any other method is a single point on those. This sort of step missed our check against measurements. Against 6 measured barriers to the desorption of H₂ from Si, Ge and diamond, and of HCl and HBr from Ge, with zero-point terms added and the lowest of our mechanisms for each, r²SCAN+rVV10 was off by 0.33 eV on average (15% of their mean size), and too high in 4. On the same structures the error was 0.34 eV (15%) in HSE06-D3(BJ), 0.43 eV (19%) in rev-vdW-DF2, 0.49 eV (21%) in RPBE. Of 8 differences over 0.3 eV between those cases, r²SCAN+rVV10 had the right sign in 8, and was off by 0.63 eV (39%) on average. Most of the references rest on desorption peaks with an assumed prefactor, and are uncertain by about 15%. The largest misses, on diamond, are each for one mechanism. RPBE has no dispersion term, so can put a state that dispersion binds, as it does a large adsorbed molecule, far too high. The methods' agreement is therefore also counted without it."], "members": [{"member": "at the two atoms of the upper terrace's last dimer (Ge–Cl and Ge–H)", "note": "Its own record lists a doubt.", "r²SCAN+rVV10": 1.94, "HSE06-D3(BJ)": 1.89, "rev-vdW-DF2": 1.6, "RPBE": 1.32}, {"member": "at two neighbouring rebonded atoms at a step's foot (Ge–Cl and Ge–H)", "note": "Its own record lists a doubt.", "r²SCAN+rVV10": 2.13, "HSE06-D3(BJ)": 2.08, "rev-vdW-DF2": 1.79, "RPBE": 1.47}], "agreement": {"margin": 0.03, "all methods but RPBE": {"on_each_member's_sign": {"agree": 2, "disagree": 0}, "on_each_pair's_order": {"agree": 1, "disagree": 0}}, "all methods": {"on_each_member's_sign": {"agree": 2, "disagree": 0}, "on_each_pair's_order": {"agree": 1, "disagree": 0}}, "HSE06-D3(BJ) against r²SCAN+rVV10": {"on_each_member's_sign": {"agree": 2, "disagree": 0}, "on_each_pair's_order": {"agree": 1, "disagree": 0}, "mean_difference": -0.05, "mean_absolute_difference_as_percent_of_the_mean_size": 2.5, "mean_absolute_difference_in_changes_between_members_as_percent_of_their_mean_size": 0.0}, "rev-vdW-DF2 against r²SCAN+rVV10": {"on_each_member's_sign": {"agree": 2, "disagree": 0}, "on_each_pair's_order": {"agree": 1, "disagree": 0}, "mean_difference": -0.34, "mean_absolute_difference_as_percent_of_the_mean_size": 16.7, "mean_absolute_difference_in_changes_between_members_as_percent_of_their_mean_size": 0.0}, "RPBE against r²SCAN+rVV10": {"on_each_member's_sign": {"agree": 2, "disagree": 0}, "on_each_pair's_order": {"agree": 1, "disagree": 0}, "mean_difference": -0.64, "mean_absolute_difference_as_percent_of_the_mean_size": 31.4, "mean_absolute_difference_in_changes_between_members_as_percent_of_their_mean_size": 21.1}}}]}